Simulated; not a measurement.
{"formula": "Cu2OCl2", "space_group": "Fddd", "property": "refractive index and optical absorption", "method": {"name": "r²SCAN by independent particles, moved to HSE06's gap, without excitons, local fields, phonons or spin–orbit coupling", "program": "dft", "known_error": "We have no test on magnets, and in our tests on 54 other crystals with direct gaps over 1.2 eV, it missed the refractive index measured below the gap by 3% on average."}, "notes": ["The onsets share the error of HSE06's gap. In our tests on nine magnetic oxides of copper, HSE06's gap was always wider than the measured one, by 1.4 eV on average.", "The remaining notes are on the crystal's structure and ground state.", "r²SCAN can choose the wrong magnetic order, or give one to a crystal that really has none."], "caution": "Some of these results are doubtful; see the notes after them.", "structure": {"origin_choice": 2, "cell": {"a": 7.67, "b": 9.472, "c": 9.712}, "sites": [["Cu", "16c", 0, 0, 0], ["O", "8a", 0.125, 0.125, 0.125], ["Cl", "16g", 0.125, 0.125, 0.4223]], "relaxed_in": "r²SCAN", "starting_structure": "a measured one from the Crystallography Open Database"}, "values": {"refractive_index_at_long_wavelengths": 2.07, "electronic_permittivity": 4.27, "refractive_index_at_589_nm": 2.18, "refractive_index_at_589_nm_by_polarisation": {"along a": 2.07, "along b": 2.23, "along c": 2.25}, "birefringence_at_long_wavelengths": 0.153, "birefringence_at_589_nm": 0.177, "abbe_number": 10, "onset_of_direct_absorption_at_1_per_μm_eV": 3.26, "onset_above_band_gap_eV": 0.12, "onset_of_direct_absorption_at_10_per_μm_eV": 3.34, "direct_absorption_at_589_nm_per_μm": 0, "efficiency_of_an_ideal_solar_cell_0.5_μm_thick_by_direct_absorption_percent": 2.6}, "ground_state": {"method": "r²SCAN", "program": "dft", "energy_above_hull_meV_per_atom": 5, "magnetic_order": "antiferromagnetic"}, "notes_on_the_results": {"notes": ["Every transition is moved up by 2.05 eV, which makes the least direct gap 3.14 eV, as in HSE06. That is also its band gap.", "The transition across r²SCAN's least direct gap is forbidden or nearly so: its Kane energy 2|p|²/m is under 0.01 eV. No transition at that point up to 3.0 eV higher has a mean Kane energy of 1 eV.", "The polarisations' onsets lie close together: their spread, from where one reaches 1 per μm to where all do, is 0.04 eV.", "Up to 10 eV, the mean ε₂, smoothed, has peaks of 5.4 at 3.7 eV, 4.2 at 4.7 eV and 2.6 at 6.6 eV.", "Sunlight (AM1.5G) offers 1.2 mA/cm² above the band gap of 3.14 eV, of which a film 500 nm thick on a mirror, with no reflection at its front, absorbs 1.0. With only the radiative loss of a perfect absorber with that gap, a film's efficiency would be 2.6%. That is as uncertain as the absorption near the edge.", "The shift exceeds the gap that it corrects, so the strength of the absorption near the edge is uncertain. Where that absorption is strong, the index is uncertain too, even at long wavelengths. In a magnet one shift for all transitions is crude, and those within an ion's own shell, which colour many such crystals, are missing. Its magnetic order, with its orbitals, has less symmetry than the given structure, and so adds to any difference between polarisations. Domains, or warmth, would average that part out.", "The remaining notes are on the crystal's structure and ground state.", "Without a U, the gap in r²SCAN of a compound with moments on an open d shell can be several times too narrow."]}, "run_times": {"this_property": ["HSE06 single point with band energies (20 atoms, 3×3×3 k-mesh, bands at 6 k-points, spin-polarised): 96 s on 16 vCPUs (AMD EPYC).", "r²SCAN single point with independent-particle optics, 2 runs (20 atoms, 108 k-points, spin-polarised): 81 s (1 k-point for the optics, 28 empty bands) and 5.1 min (71 empty bands) on 16 vCPUs.", "Together these used 2.1 vCPU-hours."]}}